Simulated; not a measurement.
{"formula": "Au5In4Ga", "space_group": "P1", "property": "Mössbauer parameters", "of": {"nucleus": "197Au"}, "method": {"name": "r²SCAN", "program": "dft", "known_error": "Those of linear gold(I) were 11 to 38% too small, and those of square-planar gold(III) up to 1.9 mm/s off, most of all where the measured one is near zero."}, "notes": ["Spin–orbit coupling is left out, which can move the gradients at and beside Au and In. In our tests it moved some heavy elements' by next to nothing, and Bi's in Bi₂Se₃ by over half.", "Where the asymmetry is near 1, the signs and Vzz's axis say little.", "The line was fitted to shifts from −1.47 to +2.45 mm/s, so one outside that range may be further off."], "caution": "Some of these results are doubtful; see the notes after them.", "values": {"sites": {"Au1": {"isomer_shift_mm_per_s": null, "quadrupole_splitting_mm_per_s": 1.33, "Vzz_1e21_V_per_m2": 10.9, "asymmetry": 0.96, "Vzz_axis": "at 74° to its shortest bond (to In)"}, "Au2": {"isomer_shift_mm_per_s": null, "quadrupole_splitting_mm_per_s": -1.04, "Vzz_1e21_V_per_m2": -9.78, "asymmetry": 0.19, "Vzz_axis": "at 22° to its shortest bond (to Ga)"}, "Au3": {"isomer_shift_mm_per_s": null, "quadrupole_splitting_mm_per_s": -1.64, "Vzz_1e21_V_per_m2": -14.5, "asymmetry": 0.64, "Vzz_axis": "at 47° to its shortest bond (to Ga)"}, "Au4": {"isomer_shift_mm_per_s": null, "quadrupole_splitting_mm_per_s": -0.29, "Vzz_1e21_V_per_m2": -2.64, "asymmetry": 0.47, "Vzz_axis": "at 24° to its shortest bond (to Ga)"}, "Au5": {"isomer_shift_mm_per_s": null, "quadrupole_splitting_mm_per_s": -0.72, "Vzz_1e21_V_per_m2": -6.55, "asymmetry": 0.43, "Vzz_axis": "towards a neighbouring In"}}}, "structure": {"cell": {"a": 5.457, "b": 6.419, "c": 6.515, "alpha": 89.04, "beta": 102.21, "gamma": 110.7}, "sites": [["Au", "1a", 0, 0, 0], ["Au", "1a", 0.132, 0.8501, 0.623], ["Au", "1a", 0.5294, 0.6726, 0.1716], ["Au", "1a", 0.6773, 0.527, 0.8107], ["Au", "1a", 0.875, 0.1626, 0.3829], ["In", "1a", 0.0256, 0.6061, 0.2384], ["In", "1a", 0.1184, 0.4081, 0.7836], ["In", "1a", 0.4249, 0.2709, 0.4122], ["In", "1a", 0.5301, 0.0968, 0.9722], ["Ga", "1a", 0.5813, 0.824, 0.561]], "relaxed_in": "r²SCAN", "starting_structure": "a calculated one from the Alexandria database"}, "ground_state": {"method": "r²SCAN", "program": "dft", "energy_above_hull_meV_per_atom": 55, "magnetic_order": "none"}, "notes_on_the_results": {"notes": ["The parameters are for atoms at rest. Velocities are for the γ ray of 77.3 keV. The splitting has the sign of eQVzz, for the ground level's tabulated quadrupole moment Q of +547 mb (Stone, IAEA, INDC(NDS)-0833, 2021). A site's number counts its element's sites in the structure's order.", "At Au1 the isomer shift comes out as +2.95 mm/s.", "At Au2 the isomer shift comes out as +3.29 mm/s.", "At Au3 the isomer shift comes out as +3.83 mm/s.", "At Au4 the isomer shift comes out as +3.72 mm/s.", "At Au4, a coarser mesh of k-points changes the quadrupole splitting by 0.02 mm/s.", "At Au5 the isomer shift comes out as +3.80 mm/s.", "By Löwdin's projections in the DFT code, Au1's d orbitals hold 9.69 electrons, and dxy + dx²−y² − (dxz + dyz)/2 − dz² is 0.00, with z along the axis of Vzz; Au2's d orbitals hold 9.65 electrons, and dxy + dx²−y² − (dxz + dyz)/2 − dz² is +0.04, with z along the axis of Vzz; Au3's d orbitals hold 9.66 electrons, and dxy + dx²−y² − (dxz + dyz)/2 − dz² is +0.04, with z along the axis of Vzz. These counts move charge from anions to cations, so they compare only between sites with like neighbours, and to about 0.03 electron. A positive imbalance makes Vzz more positive, but uneven p orbitals, which aren't counted, often outweigh it.", "The isomer shift is against a source in Pt, from the density at the nucleus by a straight line that is fitted to the measured shifts of 12 sites. It misses those by nearly a fifth of their range, so the shift isn't given as a value."]}, "run_times": {"this_property": ["r²SCAN single point with electric field gradients (10 atoms, 2,112 k-points): 72 s on 16 vCPUs (AMD EPYC).", "r²SCAN single point with electric field gradients on a coarser k-mesh as a check (10 atoms, 1,040 k-points): 1.8 min on 16 vCPUs (Intel Xeon).", "r²SCAN single point (10 atoms, 480 k-points): 54 s on 16 vCPUs (AMD EPYC).", "Together these used 62 vCPU-minutes."]}}